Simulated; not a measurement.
{"formula": "CaSn5Se6", "space_group": "C2/m", "property": "spin–orbit splittings at the band edges", "method": {"name": "r²SCAN with spin–orbit coupling", "program": "dft", "known_error": "In our tests on 11 semiconductors with no atom heavier than tellurium, r²SCAN's split-off energies were typically 5% under the measured ones (in Carrier and Wei, arXiv:cond-mat/0403409), while its gaps are usually too narrow, and its spin splittings have had only one test against measurement (Sakano et al., arXiv:1205.3005)."}, "notes": ["The bands, and so the gap, were made self-consistent with spin–orbit coupling, with no atom moved.", "The crystal has an inversion, which with time reversal keeps every level twofold, so no band's spins are split.", "Coordinates of k are in the reciprocal axes of the conventional cell."], "caution": "The crystal's structure or ground state is in some doubt; see the notes after the results.", "values": {"r²SCAN_gap_without_the_coupling_eV": 0.27, "r²SCAN_gap_with_the_coupling_eV": 0.22, "valence_top_at": "zone-boundary point k = (0, 1, 0)", "conduction_bottom_at": "zone-boundary point k = (0, 1, 0)", "valence_spin_splitting_meV": 0, "valence_spin_splitting_coefficient_α_eV_Å": 0, "conduction_spin_splitting_meV": 0, "conduction_spin_splitting_coefficient_α_eV_Å": 0}, "structure": {"cell": {"a": 7.338, "b": 12.709, "c": 7.345, "beta": 109.46}, "sites": [["Ca", "2a", 0, 0, 0], ["Sn", "2d", 0, 0.5, 0.5], ["Sn", "4g", 0, 0.3305, 0], ["Sn", "4h", 0, 0.1631, 0.5], ["Se", "4i", 0.2458, 0, 0.7501], ["Se", "8j", 0.2461, 0.1648, 0.2457]], "relaxed_in": "r²SCAN+rVV10", "starting_structure": "a calculated one from the Alexandria database"}, "ground_state": {"method": "r²SCAN+rVV10", "program": "dft", "energy_above_hull_meV_per_atom": 54, "magnetic_order": "none"}, "notes_on_the_results": {"notes": ["Without the coupling, neither edge is a threefold level that lies clear of the other bands, so no split-off energy is given.", "The remaining notes are on the crystal's structure and ground state.", "In r²SCAN+rVV10, a gap as narrow as this crystal's is often half the real one, or less."]}, "run_times": {"this_property": ["r²SCAN single point, 2 runs (12 atoms): 6 s (3×3×3 k-mesh) and 14 s (5×5×5 k-mesh) on 4 vCPUs (AMD EPYC).", "r²SCAN single point with band energies (12 atoms, 84 k-points, bands at 130 k-points): 18 s on 16 vCPUs (AMD EPYC).", "r²SCAN single point with band energies (12 atoms, 84 k-points, bands at 25 k-points): 16 s on 4 vCPUs (AMD EPYC).", "r²SCAN+SOC single point with band energies (12 atoms, 60 k-points, with a search for the band edges over many further k-points): 25 s on 16 vCPUs (AMD EPYC).", "Together these used 14 vCPU-minutes."]}}